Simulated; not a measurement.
{"formula": "BiZnO3", "space_group": "R3", "property": "spontaneous polarisation and its reversal", "method": {"name": "r²SCAN, with a search for a non-polar structure from which the Berry phase could be followed, at 0 K", "program": "The DFT code, with our own scripts for that search", "known_error": "In our tests on eight crystals a second program repeated the reference's energy within about 4 meV per atom, but those references all had sound paths to their crystals, and lay less than 200 meV per atom above them."}, "notes": ["The reference was relaxed with its symmetry held, and is given with its own axes, origin and order of sites.", "The search went on to far references, which take a large shear, or a shift of over 1.2 Å for some atom or 0.56 Å as a root mean square.", "Of five far references that were found, DFT was given only the two that a learned potential, PET-OMat, chose after relaxing each itself. No value here is the potential's.", "The values leave out spin–orbit coupling.", "The remaining notes are on the crystal's structure and ground state.", "The gap of an oxide of Zn, Cd, In or tetravalent Sn in r²SCAN is often half the real one."], "caution": "Some of these results are doubtful; see the notes after them.", "structure": {"cell": {"a": 5.568, "c": 14.167}, "sites": [["Bi", "3a", 0, 0, 0], ["Bi", "3a", 0, 0, 0.2759], ["Zn", "3a", 0, 0, 0.4895], ["Zn", "3a", 0, 0, 0.771], ["O", "9b", 0.0138, 0.3126, 0.8756], ["O", "9b", 0.0292, 0.6181, 0.0458]], "relaxed_in": "r²SCAN", "starting_structure": "a calculated one from the Alexandria database"}, "values": {"spontaneous_polarisation_μC_per_cm2": null, "switching_barrier_upper_bound_meV_per_atom": null, "polar_well_depth_upper_bound_meV_per_atom": null, "ideal_switching_field_upper_bound_MV_per_cm": null, "reference_energy_above_the_crystal_meV_per_atom": 57.8, "reference_structure": {"space_group": "R-3", "cell": {"a": 5.566, "c": 14.365}, "sites": [["Bi", "6c", 0, 0, 0.1391], ["Zn", "6c", 0, 0, 0.3575], ["O", "18f", 0.0181, 0.3024, 0.2524]]}}, "ground_state": {"method": "r²SCAN", "program": "dft", "energy_above_hull_meV_per_atom": 116, "magnetic_order": "none"}, "notes_on_the_results": {"notes": ["No polarisation or barrier is given. The reference is a non-polar structure halfway to the reversed crystal, but it has no gap, or one under 0.15 eV, in r²SCAN (whose gaps are usually too narrow). Each atom is taken straight to a nearby place of its kind in the reversed copy, so routes on which a group turns far, and most on which layers slide, aren't tried.", "With no path to it, a reference this high says little of how firmly the crystal is polar, and no depth is given for the polar well.", "A far one, in space group R32, lies 54.7 meV per atom above the crystal. It gives no polarisation, since it has no gap, or one under 0.15 eV, in r²SCAN (whose gaps are usually too narrow).", "A far one, in space group R-3m, lies 322 meV per atom above the crystal. It gives no polarisation, since it has no gap, or one under 0.15 eV, in r²SCAN (whose gaps are usually too narrow).", "The remaining notes are on the crystal's structure and ground state.", "Another structure of this formula, one from the Materials Project in space group P2_1/c, lies 21 meV per atom below the crystal."]}, "run_times": {"this_property": ["r²SCAN relaxation, 5 runs (10 atoms): from 7 s (7×7×7 k-mesh, 2 steps) to 17 s (9×9×9 k-mesh, 3 steps) on 16 vCPUs (AMD EPYC), summing to 51 s.", "r²SCAN relaxation, 2 runs (10 atoms, 162 k-points): 16 s (7 steps) and 19 s (8 steps) on 4 vCPUs (AMD EPYC).", "r²SCAN single point (10 atoms, 9×9×9 k-mesh): 8 s on 16 vCPUs (AMD EPYC).", "r²SCAN single point (10 atoms, 9×9×9 k-mesh): 22 s on 4 vCPUs (AMD EPYC).", "The learned potential PET-OMat, screening of polarisation-switching paths (10 atoms, 5 paths): 25 s on 4 vCPUs (AMD EPYC).", "Together these used 21 vCPU-minutes."]}}